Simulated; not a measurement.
{"property": "formation energy and charge levels of a defect in a 2D semiconductor or insulator", "host": "monolayer SnO (litharge type)", "formula": "SnO", "defect": "Sb on a site of Sn beside a vacancy on a site of O", "symbol": "Sb_Sn–v_O", "series": ["Atoms on a site of Sn, beside a vacancy on a site of O, in monolayer SnO, with what is put in changing", "Monolayers with Sb on the site of a cation beside a vacancy on the site of an anion, with the host changing"], "method": "Plane-wave PAW DFT in our DFT code, on a free-standing monolayer that repeats only in its plane, with no symmetry and no vibrations. r²SCAN+rVV10 made 74 rough relaxations in a cell of 64 sites at one k-point, from different sites, remade bonds, random moves and net spins, and from the lowest neutral shapes among 120 relaxations in a learned potential. The search had no starts from the learned potential PET-MAD. In 3,051 other cases its starts gave a neutral form over 0.1 eV (4% of a typical gap) below the other first starts' in 1.0%, and such a form of another defect in 2.4%. That test covered only neutral states. r²SCAN+rVV10 relaxed the lowest few at each charge in the main cell of 100 sites at Γ, and HSE06, which has no dispersion here, relaxed the lowest few of those, and each charge's shape at the next. r²SCAN+rVV10 also tried HSE06's lowest. rev-vdW-DF2 relaxed only r²SCAN+rVV10's lowest, or failing that HSE06's. Each of these three functionals has its own lattice, which is held. Forces were brought under 0.025 eV/Å. The charges from −2 to +2 were tried. The screened hybrid is a single point on HSE06's structure. It is r²SCAN with a share of exact exchange that follows the sheet's calculated screening, from 21% at short range to 100% at long range. Spin–orbit coupling is only in the values that name it, which are single points with any moment along the normal. Each listed charge's lowest state in the main cell was tested by our DFT code's search for lower electronic states. A charged cell is corrected to a lone defect by our own form of the dielectric-slab correction (after Komsa and others, Phys. Rev. X 4, 031044), with r²SCAN+rVV10's static polarisabilities and the far atoms' potentials.", "lab_check_and_known_error": "This kind missed its lab check for levels, sites and ionisation energies, and passed it for the type of doping. The levels were measured by tunnelling in Mo and W dichalcogenides on substrates, while these sheets are free, and are themselves uncertain by 0.1 to 0.35 eV. With spin–orbit shifts added, HSE06's one-electron levels missed 21 measured depths by 0.30 eV on average (14% of the gap, against a mark of 10%), mostly by being shallower, and ordered 87% of clearly different pairs rightly. Its charge transition levels missed 12 by 0.29 eV (15%), the screened hybrid's by 0.27 (14%), and both ordered only 55% rightly. HSE06 had the measured type of doping in 24 of 26 cases, and the site, shape or spin in 10 of 14, some of them measured on thicker crystals, and two hosts' ionisation energies missed by 3% on average. Before doubtful measurements were set aside those were 25 of 29, 10 of 15 and, for three hosts, 6%. No formation energy was checked against a measurement. In r²SCAN+rVV10, and mostly in Mo and W dichalcogenides, a cell about twice as large moved formation energies and levels by 0.02 eV on average (under 1% of the mean energy or gap), though a shallow carrier's can move by 0.2. In that functional VASP repeated 49 formation energies to 0.02 eV on average (0.7% of their mean size), and 99 levels to under 0.01 eV (0.3% of the gap). In 59 cases from across this kind, a search with three times the starts found an HSE06 state that was over 0.1 eV lower (4% of a typical gap) at 10 of 195 charges, by up to 0.85 eV, though at none in a Mo or W dichalcogenide.", "definitions": "A defect counts as named while its guests stay near their sites and no other atom leaves its own by most of a bond. Other defects of the same atoms, such as swaps, weren't searched in full. Charge transition levels are thermodynamic, between the lowest shapes and spins found at each charge, and include the weakly screened energy of charging a sheet in vacuum. Of the band gaps, only the screened hybrid's and G₀W₀'s have that energy too, so a level just beyond another method's edge (a negative depth) can be inside a free sheet's gap. The screened hybrid's depths can be a few tenths of an eV too large, as its gap is mostly wider than G₀W₀'s and lacks spin–orbit coupling. A substrate or a dielectric would narrow the gap, and make donors and acceptors shallower. A carrier spreads over the cell if its mean weight on the outer half of the atoms is over 60% of that on all. A charge that is only such a carrier isn't counted, and a method that doesn't hold a charge has no value for its levels. A defect that is positive at mid-gap acts as a donor, and one that is negative as an acceptor, while a neutral one may still be a deep trap. There two charges are given where a level lies within 0.1 eV, and a neutral defect's spread carrier counts as given up. The screening length is 2π times the in-plane polarisability. One-electron levels are Kohn–Sham eigenvalues above that method's valence band, aligned by the far atoms with no charge correction. They're among the ten bands on either side of the last filled one, less those that spread over the cell. Without spin or spin–orbit coupling each holds two electrons. HSE06's solid reservoirs have r²SCAN+rVV10's cells, which are scaled to its own minimum unless they hold layers, chains or molecules. In a limit that is rich in one of the host's elements, the monolayer sets the other's, and no further compound is considered. A method in which the monolayer is unstable against its elements has no such limits. Heights count from the bent sheet, and nearest atoms are in Å from the defect's middle, with z along the normal. Moments are Hirshfeld's. A small v is a vacancy.", "notes": ["The defects' structures include a slight distortion of the whole sheet.", "Sb_Sn–v_O(+2) fits the model of its charge poorly, so its correction is less sure.", "The charge +3 wasn't tried, and may be stable too.", "The charge -3 wasn't tried, and may be stable too."], "host_values": {"lattice_constants_Å": {"HSE06": [3.778], "r²SCAN+rVV10": [3.755], "rev-vdW-DF2": [3.815]}, "bonds_in_HSE06_Å": {"Sn–O": [2.22]}, "band_gap_eV": {"HSE06": 3.99, "screened hybrid": 5.62, "r²SCAN+rVV10": 3.42, "rev-vdW-DF2": 3.05, "r²SCAN+rVV10 with spin–orbit coupling": 3.41, "G₀W₀ from r²SCAN, on HSE06's structure": 5.5}, "valence_band_from_the_vacuum_eV": {"HSE06": -6.1, "screened hybrid": -7.05, "r²SCAN+rVV10": -5.85, "rev-vdW-DF2": -5.58, "r²SCAN+rVV10 with spin–orbit coupling": -5.86}, "static_screening_length_in_r²SCAN+rVV10_Å": 35.6, "carriers_trapped_by_the_perfect_sheet": {"about": "In the same cells and methods, the sheet with no defect was searched for a pair of holes or of electrons that traps itself, from joined atoms and broken bonds, and in HSE06 for a single carrier, from a few distortions. A positive depth means that they are lower trapped than in the band, and a negative one that the state is metastable. No barrier to trapping was calculated, and none of this was checked against a measurement.", "states": [{"carriers": "an electron", "structure_in_HSE06": "Of the host's atoms, these have drawn apart: O–Sn from 2.22 to 3.40 Å (×2). The sheet bends by 0.2 Å across the cell. The largest moment is 0.62 μB, on Sn.", "transition": "(0/-1)", "below_the_conduction_band_eV": {"HSE06": 0.28, "screened hybrid": 0.99}}, {"carriers": "two electrons", "structure_in_HSE06": "Of the host's atoms, these have drawn together: Sn–Sn from 3.78 to 2.96 Å. Of the host's atoms, these have drawn apart: O–Sn from 2.22 to 3.37 Å (×2) and O–Sn from 2.22 to 3.41 Å (×2). The sheet bends by 0.2 Å across the cell.", "transition": "(0/-2)", "below_the_conduction_band_eV": {"HSE06": 0.14, "screened hybrid": 0.84, "r²SCAN+rVV10": -0.21}}, {"carriers": "a hole", "structure_in_HSE06": "No bond is made or broken. The largest moment is 0.52 μB, on Sn.", "transition": "(+1/0)", "above_the_valence_band_eV": {"HSE06": 0.01, "screened hybrid": 0.78}}, {"carriers": "two holes", "structure_in_HSE06": "One O lies 0.25 Å from the sheet's middle plane, with 1 O at 1.45 Å and 2 Sn at 2.18 and 2.20 Å. A site of O is empty, and around it Sn–Sn is 3.74, 3.85, 3.89, 4.02, 4.16 and 4.33 Å, against 3.54 and 3.78 Å in the perfect sheet. Of the host's atoms, these have drawn apart: O–Sn from 2.22 to 2.68 Å and O–Sn from 2.22 to 2.90 Å. The sheet bends by 0.3 Å across the cell.", "transition": "(+2/0)", "above_the_valence_band_eV": {"HSE06": -1.02, "screened hybrid": -0.39, "r²SCAN+rVV10": -1.55}}]}, "formation_energy_eV_per_formula_unit": {"HSE06": -2.35, "r²SCAN+rVV10": -2.63, "rev-vdW-DF2": -2.62}}, "formation_energy_when_neutral_eV": {"from solid Sb (R-3m), α-Sn and O₂ gas": {"HSE06": 4.74, "r²SCAN+rVV10": 5.26, "rev-vdW-DF2": 5.07}, "on the two limits": "They are lower bounds, since a guest's own compounds with the host's elements may form first, which can raise them by several eV.", "Sn-rich, with Sb from solid Sb (R-3m)": {"HSE06": 2.39, "r²SCAN+rVV10": 2.63, "rev-vdW-DF2": 2.45}, "O-rich, with Sb from solid Sb (R-3m)": {"HSE06": 2.39, "r²SCAN+rVV10": 2.63, "rev-vdW-DF2": 2.45}}, "energy_to_part_it_into_its_two_neutral_defects_eV": {"HSE06": 1.1, "r²SCAN+rVV10": 1.03, "rev-vdW-DF2": 0.85}, "charge_with_the_Fermi_level_at_mid_gap": {"HSE06": "+1 or 0 or -1", "screened hybrid": "+1 or 0", "r²SCAN+rVV10": "+1 or 0", "rev-vdW-DF2": "+1"}, "charges_stable_within_the_gap": {"HSE06": [2, 1, 0, -1, -2], "screened hybrid": [2, 1, 0, -1, -2]}, "charge_transition_levels": [{"transition": "(+2/+1)", "from_the_vacuum_eV": {"HSE06": -5.81, "screened hybrid": -5.94, "r²SCAN+rVV10": -5.9, "rev-vdW-DF2": -5.79, "r²SCAN+rVV10 with spin–orbit coupling": -5.91}, "above_the_valence_band_eV": {"HSE06": 0.29, "screened hybrid": 1.12, "r²SCAN+rVV10": -0.04, "rev-vdW-DF2": -0.2, "r²SCAN+rVV10 with spin–orbit coupling": -0.05}, "below_the_conduction_band_eV": {"HSE06": 3.71, "screened hybrid": 4.5, "r²SCAN+rVV10": 3.46, "rev-vdW-DF2": 3.25, "r²SCAN+rVV10 with spin–orbit coupling": 3.46}}, {"transition": "(+1/0)", "from_the_vacuum_eV": {"HSE06": -4.12, "screened hybrid": -4.34, "r²SCAN+rVV10": -4.2, "rev-vdW-DF2": -3.93, "r²SCAN+rVV10 with spin–orbit coupling": -4.24}, "above_the_valence_band_eV": {"HSE06": 1.98, "screened hybrid": 2.71, "r²SCAN+rVV10": 1.65, "rev-vdW-DF2": 1.66, "r²SCAN+rVV10 with spin–orbit coupling": 1.62}, "below_the_conduction_band_eV": {"HSE06": 2.01, "screened hybrid": 2.91, "r²SCAN+rVV10": 1.77, "rev-vdW-DF2": 1.39, "r²SCAN+rVV10 with spin–orbit coupling": 1.79}}, {"transition": "(0/-1)", "from_the_vacuum_eV": {"HSE06": -4.02, "screened hybrid": -4.07, "r²SCAN+rVV10": -4.01, "rev-vdW-DF2": -3.94, "r²SCAN+rVV10 with spin–orbit coupling": -4.03}, "above_the_valence_band_eV": {"HSE06": 2.08, "screened hybrid": 2.98, "r²SCAN+rVV10": 1.84, "rev-vdW-DF2": 1.64, "r²SCAN+rVV10 with spin–orbit coupling": 1.83}, "below_the_conduction_band_eV": {"HSE06": 1.91, "screened hybrid": 2.64, "r²SCAN+rVV10": 1.57, "rev-vdW-DF2": 1.41, "r²SCAN+rVV10 with spin–orbit coupling": 1.57}}, {"transition": "(-1/-2)", "from_the_vacuum_eV": {"HSE06": -2.99, "screened hybrid": -3.35, "r²SCAN+rVV10": -3.0, "rev-vdW-DF2": -2.75, "r²SCAN+rVV10 with spin–orbit coupling": -3.03}, "above_the_valence_band_eV": {"HSE06": 3.11, "screened hybrid": 3.71, "r²SCAN+rVV10": 2.85, "rev-vdW-DF2": 2.83, "r²SCAN+rVV10 with spin–orbit coupling": 2.83}, "below_the_conduction_band_eV": {"HSE06": 0.88, "screened hybrid": 1.91, "r²SCAN+rVV10": 0.56, "rev-vdW-DF2": 0.21, "r²SCAN+rVV10 with spin–orbit coupling": 0.57}}], "agreement_of_the_methods": "HSE06, r²SCAN+rVV10 and rev-vdW-DF2 agree on the sign of the formation energy from the elements, and span 0.52 eV, or 10% of the largest. HSE06, screened hybrid, r²SCAN+rVV10 and rev-vdW-DF2 agree on its charge at mid-gap, though a level lies close to there. From the vacuum, the 4 functionals' (+2/+1) levels span 0.15 eV, or 4% of HSE06's gap. From the vacuum, the 4 functionals' (+1/0) levels span 0.41 eV, or 10% of HSE06's gap. From the vacuum, the 4 functionals' (0/-1) levels span 0.13 eV, or 3% of HSE06's gap. From the vacuum, the 4 functionals' (-1/-2) levels span 0.60 eV, or 15% of HSE06's gap.", "states": [{"charge": 2, "method": "HSE06", "net_spin_μB": 1, "structure": "One Sb lies 0.24 Å sideways from a site of Sn, with 3 O at 2.01 (×2) and 2.21 Å. A site of O is empty, and around it Sn–Sn is 3.79 (×2) and 4.15 Å, against 3.54 and 3.78 Å in the perfect sheet. The two sites are 2.21 Å apart.", "largest_moments_μB": ["Sb 0.46", "Sn 0.24", "O 0.06"], "Bader_charges_e": ["Sb +1.43"], "one_electron_levels_in_the_gap_eV": {"HSE06": ["1.26: up, filled, 40% on Sb, 30% on Sn, 29% on O", "3.19: up, empty, 69% on Sn, 30% on O", "3.51: up, empty, 43% on Sn, 30% on O, 27% on Sb", "3.74 (×2): up, empty, 69% on Sn, 30% on O", "3.86: up, empty, 69% on Sn, 31% on O", "3.93: up, empty, 69% on Sn, 31% on O", "2.69: down, empty, 37% on Sn, 36% on Sb, 27% on O", "3.22: down, empty, 69% on Sn, 30% on O", "3.60: down, empty, 47% on Sn, 29% on O, 23% on Sb", "3.77: down, empty, 71% on Sn, 29% on O", "3.82: down, empty, 68% on Sn, 30% on O", "3.88: down, empty, 68% on Sn, 31% on O", "3.93: down, empty, 69% on Sn, 31% on O"], "r²SCAN+rVV10 with spin–orbit coupling": ["1.06: filled", "2.08: empty", "2.53 (×2): empty", "2.81: empty", "2.93: empty", "3.09: empty", "3.15 (×2): empty", "3.21: empty", "3.26 (×2): empty", "3.34 (×4): empty"]}, "charge_correction_eV": 2.95, "nearest_atoms": ["Sb -0.01 -0.82 1.10", "O 1.57 -0.73 -0.14", "O -1.59 -0.70 -0.14", "O -0.02 -2.80 0.10", "Sn 0.03 2.61 1.20", "O -1.66 2.46 -0.13", "O 1.71 2.44 -0.12", "Sn -2.06 0.90 -1.46", "Sn 2.09 0.86 -1.46"]}, {"charge": 1, "method": "HSE06", "net_spin_μB": 0, "structure": "One Sb lies 0.33 Å inwards and 0.06 Å sideways from a site of Sn, with 3 O at 2.06 and 2.22 (×2) Å and 2 Sn at 3.20 and 3.22 Å. A site of O is empty, and around it Sn–Sn is 3.71 (×2) and 3.84 Å, against 3.54 and 3.78 Å in the perfect sheet. The two sites are 2.22 Å apart. The sheet bends by 0.2 Å across the cell.", "Bader_charges_e": ["Sb +0.89"], "one_electron_levels_in_the_gap_eV": {"HSE06": ["0.80: filled, 45% on Sb, 31% on Sn, 24% on O", "3.20: empty, 59% on Sn, 26% on O, 15% on Sb", "3.76: empty, 56% on Sn, 32% on O, 12% on Sb", "3.84: empty, 63% on Sn, 29% on O, 8% on Sb", "3.90: empty, 71% on Sn, 29% on O"], "r²SCAN+rVV10 with spin–orbit coupling": ["0.66 (×2): filled", "2.58 (×2): empty", "3.16 (×2): empty", "3.28 (×2): empty", "3.32 (×2): empty"]}, "charge_correction_eV": 0.75, "nearest_atoms": ["Sb 0.00 -0.92 0.80", "O 0.00 -2.63 -0.35", "Sn 0.00 2.65 1.37", "O -2.10 -1.08 0.10", "O 2.10 -1.07 0.09", "O 1.68 2.42 0.10", "Sn -1.92 0.73 -1.17", "Sn 1.92 0.74 -1.18", "O -1.69 2.42 0.10"], "next_states_found": [{"higher_by_eV": {"HSE06": 0.16}, "net_spin_μB": 0, "structure": "One Sb lies 0.11 Å inwards and 0.50 Å sideways from a site of Sn, with 2 O at 2.01 and 2.07 Å and 1 Sn at 2.99 Å. From it, that site's other neighbours are 1 O at 2.99 Å. A site of O is empty, and around it Sn–Sn is 3.44, 3.73 and 3.87 Å, against 3.54 and 3.78 Å in the perfect sheet. The two sites are 2.22 Å apart. Of the host's atoms, these have drawn apart: O–Sn from 2.22 to 2.84 Å. The sheet bends by 0.2 Å across the cell."}, {"higher_by_eV": {"HSE06": 0.34}, "net_spin_μB": 0, "structure": "One Sb lies 0.09 Å outwards and 0.55 Å sideways from a site of Sn, with 2 O at 2.04 Å and 1 Sn at 3.22 Å. From it, that site's other neighbours are 1 O at 3.02 Å. A site of O is empty, and around it Sn–Sn is 3.66, 3.68 and 3.76 Å, against 3.54 and 3.78 Å in the perfect sheet. The two sites are 2.22 Å apart."}]}, {"charge": 0, "method": "HSE06", "net_spin_μB": 1, "structure": "One Sb lies 0.40 Å outwards and 0.96 Å sideways from a site of Sn, with 1 O at 2.04 Å and 2 Sn at 3.04 and 3.14 Å. From it, that site's other neighbours are 2 O at 3.42 and 3.60 Å. A site of O is empty, and around it Sn–Sn is 3.61, 3.65 and 3.86 Å, against 3.54 and 3.78 Å in the perfect sheet. The two sites are 2.22 Å apart. Of the host's atoms, these have drawn apart: O–Sn from 2.22 to 2.87 Å. The sheet bends by 0.2 Å across the cell.", "largest_moments_μB": ["Sb 0.56", "Sn 0.21"], "Bader_charges_e": ["Sb +0.33"], "one_electron_levels_in_the_gap_eV": {"HSE06": ["0.07: up, filled, 60% on Sn, 39% on O", "0.59: up, filled, 41% on Sb, 41% on Sn, 18% on O", "0.83: up, filled, 45% on Sb, 34% on Sn, 22% on O", "3.21: up, empty, 56% on Sn, 27% on O, 18% on Sb", "3.82: up, empty, 68% on Sn, 28% on O", "3.94: up, empty, 63% on Sn, 28% on O, 9% on Sb", "0.08: down, filled, 60% on Sn, 39% on O", "0.76: down, filled, 41% on Sb, 41% on Sn, 17% on O", "2.28: down, empty, 45% on Sb, 35% on Sn, 20% on O", "3.27: down, empty, 58% on Sn, 27% on O, 15% on Sb", "3.86: down, empty, 68% on Sn, 28% on O"], "r²SCAN+rVV10 with spin–orbit coupling": ["0.14 (×2): filled", "0.49: filled", "0.62: filled", "0.82: filled", "1.81: empty", "2.60: empty", "2.67: empty", "3.23: empty", "3.27: empty", "3.39: empty"]}, "nearest_atoms": ["Sb 0.04 0.01 1.48", "O -1.45 -0.35 0.13", "Sn 1.71 0.84 -0.93", "Sn -1.87 1.08 -1.36", "O -1.53 2.76 -0.15", "Sn -0.02 3.14 1.32", "O 0.10 -3.15 -0.26", "O 1.81 3.20 0.28", "O 2.36 -1.15 -0.75"], "next_states_found": [{"higher_by_eV": {"HSE06": 0.15}, "net_spin_μB": 1, "structure": "One Sb lies 0.34 Å outwards and 0.66 Å sideways from a site of Sn, with 1 O at 2.04 Å and 1 Sn at 2.97 Å. From it, that site's other neighbours are 2 O at 3.30 and 3.37 Å. A site of O is empty, and around it Sn–Sn is 3.46, 3.77 and 3.90 Å, against 3.54 and 3.78 Å in the perfect sheet. The two sites are 2.21 Å apart. Of the host's atoms, these have drawn apart: O–Sn from 2.22 to 2.70 Å. The sheet bends by 0.3 Å across the cell."}, {"higher_by_eV": {"HSE06": 0.31}, "net_spin_μB": 1, "structure": "One Sb lies 0.19 Å inwards and 0.29 Å sideways from a site of Sn, with 2 O at 2.26 and 2.31 Å and 3 Sn at 3.17 (×2) and 3.32 Å. From it, that site's other neighbours are 1 O at 2.95 Å. A site of O is empty, and around it Sn–Sn is 3.71 (×2) and 3.83 Å, against 3.54 and 3.78 Å in the perfect sheet. The two sites are 2.22 Å apart. The sheet bends by 0.2 Å across the cell."}]}, {"charge": -1, "method": "HSE06", "net_spin_μB": 0, "structure": "One O lies 0.81 Å along the normal and 0.57 Å sideways from a site of O, with 3 Sn at 2.09 (×2) and 2.11 Å. One O lies 0.19 Å along the normal and 0.87 Å sideways from a site of O, with 1 Sb at 2.09 Å and 2 Sn at 2.09 and 2.28 Å. From it, that site's other neighbours are 1 Sn at 2.96 Å. One Sb lies 0.35 Å outwards and 1.16 Å sideways from a site of Sn, with 1 O at 2.09 Å and 2 Sn at 2.96 Å. From it, that site's other neighbours are 1 O at 3.77 Å. A site of O is empty, and around it Sn–Sn is 3.60, 3.78 and 3.84 Å, against 3.54 and 3.78 Å in the perfect sheet. Of the host's atoms, these have drawn apart: O–Sn from 2.22 to 2.83 Å and O–Sn from 2.22 to 2.93 Å. The sheet bends by 0.2 Å across the cell.", "Bader_charges_e": ["O -1.34", "O -1.32", "Sb +0.07"], "one_electron_levels_in_the_gap_eV": {"HSE06": ["0.08: filled, 60% on Sn, 39% on O", "0.12: filled, 59% on Sn, 40% on O", "0.92: filled, 42% on Sb, 42% on Sn, 16% on O", "1.22: filled, 44% on Sn, 37% on Sb, 18% on O", "3.30: empty, 55% on Sn, 27% on O, 18% on Sb", "3.88: empty, 68% on Sn, 28% on O"], "r²SCAN+rVV10 with spin–orbit coupling": ["0.04 (×2): filled", "0.15 (×4): filled", "0.79 (×2): filled", "1.18 (×2): filled", "2.69 (×2): empty", "3.29 (×2): empty"]}, "charge_correction_eV": 0.7, "nearest_atoms": ["O 2.22 -0.88 -0.83", "O -1.65 0.01 0.14", "Sb -0.13 0.43 1.50", "Sn 3.26 -0.90 0.99", "Sn 1.47 1.08 -0.91", "Sn -3.64 -0.44 1.16", "O -3.53 -2.20 0.01", "Sn -2.09 1.43 -1.34", "Sn 1.77 -2.85 -1.38", "Sn -1.87 -2.56 -1.30", "O -1.83 3.15 -0.12", "O 3.46 -2.96 0.07", "O -0.07 -2.89 -0.27", "O -3.92 1.33 -0.26", "Sn -0.35 3.37 1.48", "O 3.36 1.40 0.03", "O 1.53 3.57 0.42", "O 5.17 -0.81 0.02"], "next_states_found": [{"higher_by_eV": {"HSE06": 0.06}, "net_spin_μB": 0, "structure": "One O lies 0.56 Å along the normal and 0.99 Å sideways from a site of O, with 3 Sn at 2.09 and 2.12 (×2) Å. One O lies 0.91 Å along the normal and 0.76 Å sideways from a site of O, with 3 Sn at 2.08 Å. From it, that site's other neighbours are 1 Sn at 3.54 Å. One Sb lies 0.78 Å sideways from a site of Sn, with 1 O at 2.14 Å and 3 Sn at 2.92, 3.09 and 3.26 Å. From it, that site's other neighbours are 1 O at 3.64 Å. A site of O is empty, and around it Sn–Sn is 3.53, 3.67 and 4.23 Å, against 3.54 and 3.78 Å in the perfect sheet. Of the host's atoms, these have drawn apart: O–Sn from 2.22 to 2.95 Å. The sheet bends by 0.3 Å across the cell."}, {"higher_by_eV": {"HSE06": 0.13}, "net_spin_μB": 0, "structure": "One O lies 0.94 Å along the normal and 0.69 Å sideways from a site of O, with 3 Sn at 1.99, 2.15 and 2.17 Å. From it, that site's other neighbours are 1 Sn at 3.48 Å. One O lies 0.88 Å along the normal and 0.76 Å sideways from a site of O, with 3 Sn at 2.07, 2.09 and 2.11 Å. From it, that site's other neighbours are 1 Sn at 3.52 Å. One Sb lies 0.45 Å outwards and 1.35 Å sideways from a site of Sn, with 3 Sn at 2.68 and 3.08 (×2) Å. From it, that site's other neighbours are 3 O at 3.40, 3.56 and 4.29 Å. A site of O is empty, and around it Sn–Sn is 3.50 (×2) and 3.74 Å, against 3.54 and 3.78 Å in the perfect sheet. Of the host's atoms, these have drawn apart: O–Sn from 2.22 to 2.85 Å and O–Sn from 2.22 to 2.99 Å. The sheet bends by 0.3 Å across the cell."}]}, {"charge": -2, "method": "HSE06", "net_spin_μB": 1, "structure": "One O lies 0.82 Å along the normal and 0.63 Å sideways from a site of O, with 3 Sn at 2.08 (×2) and 2.12 Å. From it, that site's other neighbours are 1 Sn at 3.27 Å. One O lies 0.93 Å along the normal and 0.64 Å sideways from a site of O, with 3 Sn at 2.09 Å. From it, that site's other neighbours are 1 Sn at 3.62 Å. One Sb lies 0.27 Å outwards and 1.36 Å sideways from a site of Sn, with 3 Sn at 2.89 and 2.99 (×2) Å. From it, that site's other neighbours are 3 O at 3.48, 3.51 and 4.19 Å. A site of O is empty, and around it Sn–Sn is 3.53, 3.67 and 3.96 Å, against 3.54 and 3.78 Å in the perfect sheet. Of the host's atoms, these have drawn apart: O–Sn from 2.22 to 2.76 Å and O–Sn from 2.22 to 2.87 Å. The sheet bends by 0.2 Å across the cell.", "largest_moments_μB": ["Sb 0.42", "Sn 0.33"], "Bader_charges_e": ["O -1.35", "O -1.34", "Sb -0.56"], "one_electron_levels_in_the_gap_eV": {"HSE06": ["0.05 (×2): up, filled, 62% on Sn, 38% on O", "0.08: up, filled, 60% on Sn, 40% on O", "0.70: up, filled, 45% on Sn, 40% on Sb, 15% on O", "0.86: up, filled, 46% on Sb, 39% on Sn, 15% on O", "1.02: up, filled, 45% on Sn, 38% on Sb, 18% on O", "3.75: up, empty, 71% on Sn, 27% on O", "3.92: up, empty, 70% on Sn, 27% on O", "0.06 (×2): down, filled, 62% on Sn, 38% on O", "0.08: down, filled, 60% on Sn, 40% on O", "0.87: down, filled, 44% on Sn, 42% on Sb, 14% on O", "0.98: down, filled, 45% on Sb, 40% on Sn, 15% on O", "2.29: down, empty, 47% on Sn, 35% on Sb, 18% on O", "3.77: down, empty, 71% on Sn, 28% on O", "3.93: down, empty, 70% on Sn, 27% on O"], "r²SCAN+rVV10 with spin–orbit coupling": ["0.08 (×4): filled", "0.12 (×2): filled", "0.57: filled", "0.66: filled", "0.88: filled", "0.91: filled", "0.99: filled", "1.80: empty", "3.23 (×2): empty", "3.39 (×2): empty"]}, "charge_correction_eV": 2.86, "nearest_atoms": ["O 2.46 -3.15 0.76", "O -3.79 -0.66 0.94", "Sb 0.70 2.60 1.35", "Sn -4.83 -0.53 -0.86", "O -1.80 0.84 -0.36", "Sn -1.11 2.78 -1.01", "Sn 2.47 -4.36 -0.93", "Sn 2.40 3.11 -1.06", "Sn 0.53 -2.50 1.18", "Sn -3.24 -2.65 1.25", "Sn -3.03 1.24 1.32", "Sn 4.46 -2.66 1.26", "O 4.22 -1.16 -0.19", "O 0.77 -1.18 -0.45", "O -1.79 -2.42 -0.31", "Sn 2.57 -0.83 -1.55", "Sn -1.08 -0.80 -1.46", "O -5.05 -2.68 -0.01", "O -4.88 1.56 0.16", "O 4.56 -4.44 -0.08", "O 0.23 -4.38 0.10", "Sn 0.75 5.49 1.20", "O -0.99 5.44 0.05", "O 2.57 5.38 0.08", "O 2.93 1.04 -0.81", "O -6.75 -0.46 0.06", "O 2.44 -6.21 0.13"], "next_states_found": [{"higher_by_eV": {"HSE06": 0.07}, "net_spin_μB": 1, "structure": "One O lies 0.92 Å along the normal and 0.65 Å sideways from a site of O, with 3 Sn at 2.09 Å. From it, that site's other neighbours are 1 Sn at 3.55 Å. One Sb lies 0.28 Å outwards and 1.32 Å sideways from a site of Sn, with 3 Sn at 2.89, 2.98 and 3.00 Å. From it, that site's other neighbours are 3 O at 3.44, 3.54 and 4.11 Å. A site of O is empty, and around it Sn–Sn is 3.53, 3.70 and 3.93 Å, against 3.54 and 3.78 Å in the perfect sheet. Of the host's atoms, these have drawn apart: O–Sn from 2.22 to 2.83 Å. The sheet bends by 0.3 Å across the cell."}, {"higher_by_eV": {"HSE06": 0.22}, "net_spin_μB": 1, "structure": "One Sb lies 0.32 Å beyond the sheet's outer plane of atoms, in a hollow, with 3 Sn at 2.87 and 2.99 (×2) Å. A site of Sn is empty, and around it O–O is 3.09 Å, against 2.67 Å in the perfect sheet. A site of O is empty, and around it Sn–Sn is 3.43 and 3.77 (×2) Å, against 3.54 and 3.78 Å in the perfect sheet. The two sites are 2.22 Å apart. The sheet bends by 0.2 Å across the cell."}]}], "lowest_neutral_shapes_of_the_search": [{"method": "r²SCAN+rVV10, roughly, in the small cell", "above_the_lowest_eV": 0.0, "net_spin_μB": 1, "structure": "One O lies 0.79 Å along the normal and 0.57 Å sideways from a site of O, with 3 Sn at 2.09 and 2.11 (×2) Å. From it, that site's other neighbours are 3 O at 2.57, 2.64 and 3.01 Å. One Sb lies 0.23 Å outwards and 0.72 Å sideways from a site of Sn, with 1 O at 2.07 Å and 2 Sn at 3.06 and 3.21 Å. From it, that site's other neighbours are 1 O at 3.24 Å. A site of O is empty, and around it O–Sn is 2.10 (×2), 2.15 (×2) and 2.56 Å, against 2.21 Å in the perfect sheet. The sheet bends by 0.2 Å across the cell."}, {"method": "r²SCAN+rVV10, roughly, in the small cell", "above_the_lowest_eV": 0.27, "net_spin_μB": 1, "structure": "One Sb lies 0.18 Å inwards and 0.35 Å sideways from a site of Sn, with 2 O at 2.26 Å and 2 Sn at 3.13 and 3.16 Å. From it, that site's other neighbours are 1 O at 2.95 Å. A site of O is empty, and around it O–Sn is 2.14 (×3), 2.16 and 2.24 (×2) Å, against 2.21 Å in the perfect sheet. The two sites are 2.21 Å apart. The sheet bends by 0.1 Å across the cell."}], "run_times": ["r²SCAN+rVV10 single point in our DFT code (64 atoms): 26 s on 4 vCPUs (AMD EPYC).", "r²SCAN+rVV10 rough relaxations of the search, up to eight in turn, in our DFT code, 16 runs (63 atoms): 140 to 4,845 s each on 4 vCPUs (AMD EPYC 9755).", "relaxations with a learned potential, and not DFT (63 atoms): 14 s on one shared H100.", "r²SCAN+rVV10 single point in our DFT code, 7 runs (99 to 100 atoms): 32 to 146 s each on 16 vCPUs (AMD EPYC, AMD EPYC 9755, Intel Xeon 6975P-C).", "r²SCAN+rVV10 relaxation in our DFT code, 15 runs (99 atoms): 136 to 399 s each on 16 vCPUs (AMD EPYC 9755).", "HSE06 single point in our DFT code (100 atoms): 16 s on one H200.", "HSE06 relaxation in our DFT code, 20 runs (99 atoms): 16 to 55 s each on one H100.", "HSE06 search for a lower electronic state in our DFT code, 7 runs (99 atoms): 30 to 45 s each on one H100.", "r²SCAN+rVV10 search for a lower electronic state in our DFT code, 7 runs (99 atoms): 192 to 352 s each on 16 vCPUs (AMD EPYC 9755, Intel Xeon 6975P-C, Intel Xeon Platinum 8488C).", "screened hybrid single point in our DFT code (100 atoms): 31 s on one H200.", "screened hybrid single point with a search for a lower electronic state in our DFT code, 5 runs (99 atoms): 52 to 100 s each on one H100.", "rev-vdW-DF2 single point in our DFT code (100 atoms): 28 s on 16 vCPUs (AMD EPYC).", "rev-vdW-DF2 relaxation with a search for a lower electronic state in our DFT code, 5 runs (99 atoms): 101 to 383 s each on 16 vCPUs (AMD EPYC 9755).", "r²SCAN+rVV10 spin–orbit single point in our DFT code (100 atoms): 14 s on one H100.", "r²SCAN+rVV10 spin–orbit single point with a search for a lower electronic state in our DFT code, 5 runs (99 atoms): 11 to 31 s each on one H100."]}